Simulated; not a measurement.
{"formula": "Ti2FeNiRh2Al2", "space_group": "P-4m2", "property": "magnetic moments under pressure", "method": {"name": "r²SCAN, from cells of slightly less and more volume with the shape and atoms relaxed, at 0 K", "program": "dft", "known_error": "In our tests of r²SCAN on three strongly magnetic metals, the net moment's fall with pressure was within 12% of the measured one in two of them, but three times too small in YFe₂, and in 29 crystals whose d ln m/d ln V was 1 or more, another meta-GGA found no magnetic order in half, and typically differed by a factor of two in the rest."}, "notes": ["The remaining notes are on the crystal's structure and ground state.", "r²SCAN puts the magnetic metals Cr, Fe and Co too low in energy beside many of their compounds, so one that has been made can seem unstable, most of all where that element is among its competing phases.", "r²SCAN can give a metal moments that are too large, or that the real one lacks, and can choose the wrong order."], "values": {"log_moment_slope_with_log_volume": 6.44, "hydrostatic_bulk_modulus_GPa": 183}, "structure": {"cell": {"a": 4.235, "c": 5.917}, "sites": [["Ti", "2g", 0, 0.5, 0.2452], ["Fe", "1a", 0, 0, 0], ["Ni", "1c", 0.5, 0.5, 0.5], ["Rh", "1b", 0.5, 0.5, 0], ["Rh", "1d", 0, 0, 0.5], ["Al", "2g", 0, 0.5, 0.7497]], "relaxed_in": "r²SCAN", "starting_structure": "a calculated one from the Open Quantum Materials Database"}, "ground_state": {"method": "r²SCAN", "program": "dft", "energy_above_hull_meV_per_atom": 13, "magnetic_order": "antiferromagnetic"}, "notes_on_the_results": {"notes": ["With 2% less and more volume (steps of 0.02 in ln V), and the shape and atoms relaxed, in the same magnetic order, the pressure changes by +3.78 and −3.52 GPa, which is a bulk modulus of 183 GPa. Each 1% of volume changes a by 0.36% and c by 0.27%.", "The integral of the spin density's size, which is 0.22 μB per atom, changes by −14.38% when squeezed and by +11.37% when stretched, so d ln m/d ln V is 6.44."]}, "run_times": {"this_property": ["r²SCAN relaxation in a fixed cell, 7 runs (16 atoms, 432 k-points, spin-polarised): from 35 s (1 step) to 1.8 min (3 steps) on 16 vCPUs (AMD EPYC), summing to 6.9 min."]}}